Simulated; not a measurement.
{"fragment": "O2", "formula": "O2", "covered_by": "(EtCp)*, 3 in the cell, or 1.9 a nm²", "abbreviations": {"EtCp": "ethylcyclopentadienyl, C7H9"}, "face": "Rh(111)", "about": "Part of a network of reactions for the thermal atomic layer deposition of Rh on itself. The slab was cut from the crystal at rev-vdW-DF2's lattice (a = 3.811 Å), and is 6.6 Å thick, with its lowest 50% of atoms held. In rev-vdW-DF2's tests of this slab with Cl, CO and an adatom, a finer k-mesh than the energies' moved an energy of adsorption by up to 0.01 eV (0.6%), a wider cell (where the site was the same) by 0.04 eV (2.1%), and more held layers by 0.06 eV (3.0%), where the percentages are of those energies' mean size. The clean slab has no moment in rev-vdW-DF2, but r²SCAN+rVV10 has a magnetic state that is 3 meV an atom lower, which isn't used.", "method": "Plane-wave PAW DFT in our DFT code. rev-vdW-DF2 made the structures and vibrations, from starts that learned potentials proposed, and r²SCAN+rVV10, optB88-vdW and RPBE are single points on those structures. optB88-vdW is close kin to rev-vdW-DF2, so their agreement shows little. RPBE has no dispersion, so it binds large fragments too weakly, to the slab and to each other. A star marks what is adsorbed. Energies are electronic, with no zero-point energy unless they say so. PET-MAD ran with D3 dispersion. The slab is Rh100, with its lowest 50 atoms held, in a cell of 1.57 nm² by 25 Å, with a dipole correction. Its k-mesh is 2×2 shifted for structures and 3×3 for energies, which are extrapolated from a Gaussian smearing of 0.2 eV. Each energy had a search for lower electronic states. rev-vdW-DF2's also tested for a magnet, and the other methods have spin only where it found one. In a bond or a structure the slab's atoms are marked (s) and the layer's (l), and z is from the slab's highest atom under the layer alone. Atoms count as bonded within 1.22 times the sum of their covalent radii plus 0.1 Å, and hollows of different stacking aren't told apart. Wavenumbers are with the slab held still, so by the reduced mass the stretch of a bond to one of its atoms is too low, by up to about half where that atom is much the lighter. The layer is held still too, so the stretch of a heavy atom's bond to one of its light atoms can be several times too low. The layer's copies are spectators, and whatever the equation names is added to them. Every structure has that same count, which stay whole on the slab but are arranged anew, and its energy is taken against the layer alone, as its own search arranged it, which needn't be the lowest way. What is added can squeeze the spectators into the rest of a small cell, which can cost more than on a wide face at this coverage. Only a metal atom that is added, bare or in a complex, may bond to spectators, and not if one of its ligands is their like. Any other bond to one counts as another species, and so as another step. Whether such a layer would form, or last at a process's temperature, isn't tested here.", "the_layer_alone_in_rev-vdW-DF2": {"copies_by_their_bonds": {"C to 1 Rh (×5)": 3}}, "known_errors": ["Against 9 binding energies of H, O and small molecules on Ru, Rh and Ir, derived from measurements, the mean absolute error was 0.33 eV (29% of the mean size) in rev-vdW-DF2, 0.49 (43%) in r²SCAN+rVV10, 0.33 (29%) in optB88-vdW and 0.29 (25%) in RPBE. In rev-vdW-DF2, all of them were too strong. RPBE's error is mostly that of NH₃ and two alkanes, which it binds too weakly or not at all. In rev-vdW-DF2, 7 differences between them of over 0.2 eV (0.61 on average) were 25% off, and 100% had the right sign. So rev-vdW-DF2 missed our pass mark (0.2 eV and 25%, with differences under 50% off and 85% right in sign). Trends between faces are barely tested. No measured case had a halogen, a precursor or a large ligand, or was on Mo or a compound.", "That check is of clean faces. Among spectators only two values were checked, water's binding among O on Ru and CO's barrier to burning among O on Rh (with 0.44 of a layer, against the measured 0.5), and the mean absolute error was 0.18 eV (20% of the mean size) in rev-vdW-DF2, 0.33 (37%) in r²SCAN+rVV10, 0.18 (21%) in optB88-vdW and 0.27 (30%) in RPBE. These are too few for a pass.", "A lower arrangement may exist. A fragment that is no step's reactant has seldom had such a start.", "Of 161 random states and tops on covered faces, a search twice as long from another seed found one lower by over 0.1 eV for 29 (18%), by 1.12 eV at most, and only a higher one for 25. It found one for 1 of the 2 that had none.", "In 14 random cases with no spin in the narrower cells, VASP's r²SCAN+rVV10 gave the saddles' heights over their two ends within 0.008 eV of this program's on average (1.0% of their mean size), and 0.04 eV at worst."], "search": "The learned potential PET-MAD relaxed 56 starts, and then 32 changes to the lowest. The starts brought the free molecule down onto the layer or into a hole in it, or took its poses from the clean face, so a lower form may lie behind a barrier. Another learned potential relaxed the lowest again. DFT relaxed 4 of the proposed structures.", "reaction": "O2(g) → O2*", "its_energy_eV": {"covered": {"rev-vdW-DF2": -1.97, "r²SCAN+rVV10": -2.0, "optB88-vdW": -2.03, "RPBE": -1.03, "range": "1.00 eV, 57% of their mean size (0.06 eV without RPBE)", "signs": "agree"}}, "in_rev-vdW-DF2": {"bonded": "O to 1 Rh; O to 2 Rh", "bonds_to_the_slab_Å": {"O1–Rh(s)": [1.99], "O2–Rh(s)": [2.11, 2.15]}, "own_bonds_Å": {"O1–O2": 1.45}, "bader_charge_e": -0.85, "bader_charges_e": {"O1": -0.41, "O2": -0.44}, "work_function_eV": {"the_layer_alone": 3.77, "with_it": 3.92}, "wavenumbers_cm-1": "163 210 271 365 462 647", "to_the_nearest_spectators_Å": ["O2–H(l) 2.55", "O1–H(l) 2.71", "O2–H(l) 2.86"], "structure_Å": "O1 0.00 0.00 1.70; O2 -0.07 -1.43 1.45; Rh(s) -0.04 0.70 -0.16; Rh(s) -1.37 -1.66 -0.19; Rh(s) 1.25 -1.66 -0.23; H(l) 1.56 -3.14 2.40; H(l) -1.88 1.87 2.23; H(l) -1.27 -3.89 2.27"}, "notes": ["So that value says nothing of the layer's effect, and isn't given."], "run_times": ["a search for a fragment's layers with the learned potential PET-MAD (196 atoms): 5,414 s on 16 vCPUs (AMD EPYC).", "anneals by molecular dynamics, and relaxations with a learned potential, and not DFT (148 atoms): 151 s on one shared H100.", "relaxations with a learned potential, and not DFT, 2 runs (148 to 150 atoms): 2 s each on one shared H100.", "rev-vdW-DF2 relaxation of a slab in our DFT code, 9 runs (148 to 150 atoms): 280 to 1,833 s each on 16 vCPUs (AMD EPYC, Intel Xeon).", "rev-vdW-DF2 single point on a slab in our DFT code, with a search for lower electronic states, 4 runs (148 to 150 atoms): 108 to 1,848 s each on 16 vCPUs (AMD EPYC, Intel Xeon).", "a search for a fragment's poses with the learned potential PET-MAD (102 atoms): 197 s on 16 vCPUs (AMD EPYC).", "a search for a fragment's poses among spectators with the learned potential PET-MAD (150 atoms): 496 s on 16 vCPUs (AMD EPYC).", "r²SCAN+rVV10 single point on a slab in our DFT code, with a search for lower electronic states, 2 runs (148 to 150 atoms): 414 to 562 s each on 16 vCPUs (AMD EPYC).", "optB88-vdW single point on a slab in our DFT code, with a search for lower electronic states, 2 runs (148 to 150 atoms): 119 to 185 s each on 16 vCPUs (AMD EPYC).", "RPBE single point on a slab in our DFT code, with a search for lower electronic states, 2 runs (148 to 150 atoms): 103 to 149 s each on 16 vCPUs (AMD EPYC).", "rev-vdW-DF2 force constants of an adsorbate by finite differences in our DFT code (150 atoms): 861 s on 16 vCPUs (Intel Xeon)."]}